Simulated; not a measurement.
{"formula": "PbHg2S2I2", "space_group": "P4/mbm", "property": "refractive index and optical absorption", "method": {"name": "r²SCAN+rVV10 by independent particles, moved to HSE06's gap, without excitons, local fields, phonons or spin–orbit coupling", "program": "dft", "known_error": "In our tests on 54 crystals with direct gaps over 1.2 eV, it missed the refractive index measured below the gap by 3% on average, while Abbe numbers were about a quarter too high, and absorption near the edge was often only half the measured."}, "notes": ["If p, d or f levels of Pb, Hg and I form a band edge, spin–orbit coupling mixes them, which can brighten a weak or forbidden transition, though not one that parity forbids, and can shrink the spread between polarisations.", "The onsets share the error of HSE06's gap. In our tests on ten halides of Tl or Pb, HSE06 without spin–orbit coupling missed the measured gap by 0.3 eV on average, either way.", "In our tests on five halides of Tl or Pb, HSE06's gap with the coupling was 0.4 to 1.0 eV narrower than the measured one.", "The remaining notes are on the crystal's structure and ground state.", "Without spin–orbit coupling, the gap in r²SCAN+rVV10 of a compound of Pb, Bi or Po can be far wider than the real one, as it is in PbTe and Bi₂Te₃.", "With spin–orbit coupling a gap in r²SCAN+rVV10 is usually too narrow, so it needn't be nearer the real one than the gap without."], "caution": "Some of these results are doubtful; see the notes after them.", "values": {"refractive_index_at_long_wavelengths": 2.68, "electronic_permittivity": 7.16, "refractive_index_at_589_nm": 2.94, "refractive_index_at_589_nm_by_polarisation": {"across c": 2.97, "along c": 2.89}, "birefringence_at_long_wavelengths": 0.082, "birefringence_at_589_nm": 0.082, "abbe_number": null, "onset_of_direct_absorption_at_1_per_μm_eV": 2.76, "onset_above_band_gap_eV": 0.48, "onset_of_direct_absorption_at_10_per_μm_eV": 3.08, "direct_absorption_at_589_nm_per_μm": 0, "efficiency_of_an_ideal_solar_cell_0.5_μm_thick_by_direct_absorption_percent": 7.7}, "structure": {"cell": {"a": 13.591, "c": 4.593}, "sites": [["Pb", "4g", 0.1339, 0.6339, 0], ["Hg", "8j", 0.0873, 0.1677, 0.5], ["S", "8j", 0.0743, 0.7627, 0.5], ["I", "2a", 0, 0, 0], ["I", "2c", 0, 0.5, 0.5], ["I", "4g", 0.3086, 0.8086, 0]], "relaxed_in": "r²SCAN+rVV10", "starting_structure": "a calculated one from the Materials Project"}, "ground_state": {"method": "r²SCAN+rVV10", "program": "dft", "energy_above_hull_meV_per_atom": 0, "magnetic_order": "none"}, "notes_on_the_results": {"notes": ["Every transition is moved up by 0.50 eV, which makes the least direct gap 2.39 eV, as in HSE06. The band gap in HSE06 is 2.28 eV, and without phonons nothing is absorbed between the two.", "The transition across r²SCAN+rVV10's least direct gap, at Γ, is weak: its Kane energy 2|p|²/m is 0.34 eV, as a mean over polarisations (0.51 across c and 0.00 along c). That is summed over the 2 transitions within about 0.03 eV of the lowest. The first transition at that point whose mean Kane energy is 1 eV or more lies 0.33 eV higher.", "Direct absorption that is under 1 per μm, but can still matter in a thick piece, begins at the least direct gap of 2.39 eV.", "Some polarisation reaches 1 per μm at 2.72 eV, and at 2.80 eV all of them do, a spread of 0.08 eV. By axis, it is first reached at 2.72 eV across c and 2.80 eV along c.", "Up to 9 eV, the mean ε₂, smoothed by 0.1 eV, has a peak of 11 at 4.0 eV.", "The mean index rises by 0.2800 from 656 to 486 nm, for an Abbe number of 6.9, which doesn't count, since the crystal absorbs at or near those wavelengths.", "Sunlight (AM1.5G) offers 9.3 mA/cm² above the band gap of 2.28 eV, of which a film 500 nm thick on a mirror, with no reflection at its front, absorbs 4.3 by direct transitions. With only the radiative loss of a perfect absorber with that gap, a film's efficiency would be 7.7%.", "Spin–orbit coupling, which is left out, narrows the least direct gap by 0.49 eV, and may move the onsets by as much. The absorption at 589 nm could then be much stronger. A solar cell's efficiency could be far from this one.", "The remaining notes are on the crystal's structure and ground state.", "The ground state's band edges weren't searched for again with spin–orbit coupling, so its gap with that may be too wide."]}, "run_times": {"this_property": ["HSE06 single point with band energies (28 atoms, 12 k-points, bands at 3 k-points): 69 s on 32 vCPUs (Intel Xeon).", "r²SCAN+rVV10 single point with independent-particle optics (28 atoms, 24 k-points, 12-point k-mesh for the optics, 348 bands, k·p interpolation between the k-points): 6.8 min on 4 vCPUs (Intel Xeon).", "r²SCAN+rVV10 single point with independent-particle optics (28 atoms, 24 k-points, 1 k-point for the optics, 53 empty bands): 2.2 min on 4 vCPUs (Intel Xeon).", "Together these used 73 vCPU-minutes."]}}